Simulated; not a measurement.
{"formula": "C10H6Cd2O10", "space_group": "C2/c", "property": "refractive index and optical absorption", "method": {"name": "r²SCAN+rVV10 by independent particles, moved to HSE06's gap, without excitons, local fields, phonons or spin–orbit coupling", "program": "dft", "known_error": "In our tests on 54 crystals with direct gaps over 1.2 eV, it missed the refractive index measured below the gap by 3% on average, while Abbe numbers were about a quarter too high, and absorption near the edge was often only half the measured."}, "notes": ["Local fields, which are strong in a molecule or a molecular ion, would lower the index most along its bonds, and can halve the birefringence, though they hardly changed a carbonate's.", "The remaining notes are on the crystal's structure and ground state.", "The gap in r²SCAN+rVV10 is typically 20 to 30% too narrow, by our tests."], "structure": {"cell": {"a": 15.631, "b": 10.52, "c": 7.307, "beta": 112.14}, "sites": [["Cd", "8f", 0.19, 0.0862, 0.4654], ["H", "8f", 0.0301, 0.1509, 0.1223], ["H", "8f", 0.0752, 0.3976, 0.232], ["H", "8f", 0.121, 0.1799, 0.1007], ["C", "8f", 0.0426, 0.487, 0.2414], ["C", "8f", 0.0426, 0.2836, 0.7396], ["C", "8f", 0.0857, 0.3988, 0.7308], ["C", "8f", 0.0899, 0.1592, 0.7396], ["C", "8f", 0.1733, 0.4035, 0.6942], ["O", "8f", 0.0713, 0.0992, 0.5803], ["O", "8f", 0.0911, 0.1878, 0.1973], ["O", "8f", 0.1447, 0.1218, 0.9064], ["O", "8f", 0.1964, 0.3105, 0.6122], ["O", "8f", 0.2206, 0.4951, 0.2334]], "relaxed_in": "r²SCAN+rVV10", "starting_structure": "a measured one from the Crystallography Open Database"}, "values": {"refractive_index_at_long_wavelengths": 1.8, "electronic_permittivity": 3.26, "refractive_index_at_589_nm": 1.85, "refractive_index_at_589_nm_by_polarisation": {"at 32° from c": 1.71, "along b": 1.9, "at 10° from a": 1.93}, "birefringence_at_long_wavelengths": 0.184, "birefringence_at_589_nm": 0.222, "abbe_number": 23, "onset_of_direct_absorption_at_1_per_μm_eV": 4.1, "onset_above_band_gap_eV": 0.09, "onset_of_direct_absorption_at_10_per_μm_eV": 4.24, "direct_absorption_at_589_nm_per_μm": 0, "efficiency_of_an_ideal_solar_cell_0.5_μm_thick_by_direct_absorption_percent": 0.0}, "ground_state": {"method": "r²SCAN+rVV10", "program": "dft", "energy_above_hull_meV_per_atom": 136, "magnetic_order": "none"}, "notes_on_the_results": {"notes": ["Every transition is moved up by 0.86 eV, which makes the least direct gap 4.04 eV, as in HSE06. The band gap in HSE06 is 4.02 eV, and without phonons nothing is absorbed between the two.", "The transition across r²SCAN+rVV10's least direct gap, at Γ, is forbidden or nearly so: its Kane energy 2|p|²/m is under 0.01 eV. The first transition at that point whose mean Kane energy is 1 eV or more lies 1.28 eV higher.", "Some polarisation reaches 1 per μm at 4.07 eV, and at 4.59 eV all of them do, a spread of 0.52 eV. The first polarisation lies at 21° from a and the last nearly perpendicular to the ab plane, 77° apart.", "Up to 11 eV, the mean ε₂, smoothed by 0.1 eV, has peaks of 2.2 at 4.5 eV, 3.4 at 5.7 eV and 2.9 at 7.5 eV.", "The onsets share the error of HSE06's gap. In our tests on crystals other than halides to which it gave 4 to 6 eV, HSE06 missed 14 measured band gaps by 0.4 eV on average, nearly always too narrow, and 28 edges of absorption by as much, either way."]}, "run_times": {"this_property": ["HSE06 single point with band energies (56 atoms, 12 k-points, bands at 3 k-points): 33 s on 16 vCPUs (AMD EPYC).", "r²SCAN+rVV10 single point with independent-particle optics (56 atoms, 32 k-points, 16-point k-mesh for the optics, 281 bands, k·p interpolation between the k-points): 63 s on 16 vCPUs (Intel Xeon).", "r²SCAN+rVV10 single point with independent-particle optics (56 atoms, 32 k-points, 1 k-point for the optics, 79 empty bands): 33 s on 16 vCPUs (Intel Xeon).", "Together these used 34 vCPU-minutes."]}}